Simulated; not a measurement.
{"formula": "MgGeO3", "space_group": "Cmcm", "property": "phonon spectrum", "method": {"name": "harmonic phonons by finite displacements in r²SCAN", "program": "The DFT code for the forces and phonopy 4.13 for the interpolation, with our own scripts for the force constants and sums", "known_error": "In our tests of r²SCAN on insulators without moments, the highest optical frequency at Γ, without any longitudinal shift, was typically 1.3% from the measured one (91 crystals) and the entropy at 298 K 1.2% (62), with nine in ten within about 6 and 4%, but one soft polar mode was 30% too low."}, "notes": ["The force constants are from frozen waves at 12 distinct wavevectors, on a superlattice that is at least 11 Å across.", "The LO–TO splitting is from Born charges and ε∞ found by perturbation theory with r²SCAN.", "The optical frequencies at Γ are without the shift of the longitudinal modes.", "The sums over the modes are given whether or not the crystal survives to each temperature, and leave out anharmonicity and thermal expansion.", "An instability between the calculated wavevectors could be missed, as could a weak one to a uniform strain.", "The Debye temperature is that of a Debye spectrum with the same mean frequency, and can lie far from the usual one, which rests on the sound waves.", "The dispersion's lines are in the reciprocal axes of the conventional cell, and run from Γ up to the wave that doubles the primitive cell. A point with * is interpolated, which is least sure for the lowest branches, and can make a real mode imaginary. At ζ = 0 the longitudinal modes have their shift for that direction.", "Wavevectors q are in the reciprocal axes of the conventional cell. After ≡ comes the shortest equivalent one.", "The remaining notes are on the crystal's structure and ground state.", "The gap in r²SCAN is typically 20 to 30% too narrow, by our tests."], "caution": "The crystal's structure or ground state is in some doubt; see the notes after the results.", "values": {"has_imaginary_modes": false, "highest_frequency_cm-1": 783, "optical_frequencies_at_gamma_cm-1": [128, 134, 181, 201, 212, 246, 275, 305, 315, 317, 342, 380, 383, 402, 406, 409, 453, 481, 487, 515, 556, 574, 609, 629, 668, 681, 753], "highest_longitudinal_frequency_at_gamma_cm-1": 783, "frequencies_at_zone_boundary_cm-1": {"q = (1, 0, 0) ≡ (0, 1, 0)": [55, 64, 129, 131, 147, 184, 194, 207, 234, 281, 312, 321, 322, 326, 351, 370, 399, 400, 440, 449, 494, 504, 532, 574, 607, 630, 688, 690, 733, 737], "q = (1/2, 1/2, 0)": [56, 99, 179, 190, 237, 250, 258, 301, 335, 363, 368, 384, 395, 413, 415, 431, 453, 461, 479, 489, 506, 528, 560, 586, 600, 613, 646, 650, 664, 707], "q = (0, 0, 1/2)": [76, 76, 102, 102, 188, 188, 194, 194, 252, 252, 322, 322, 377, 377, 383, 383, 407, 407, 472, 472, 482, 482, 551, 551, 597, 597, 654, 654, 770, 770], "q = (1/2, 1/2, 1/2)": [87, 87, 201, 201, 231, 231, 261, 261, 342, 342, 376, 376, 405, 405, 435, 435, 457, 457, 488, 488, 540, 540, 562, 562, 594, 594, 632, 632, 702, 702], "q = (1, 0, 1/2) ≡ (0, 1, 1/2)": [99, 99, 128, 128, 186, 186, 200, 200, 244, 244, 297, 297, 335, 335, 365, 365, 412, 412, 481, 481, 486, 486, 538, 538, 597, 597, 699, 699, 741, 741]}, "dispersion_cm-1": {"(ζ, 0, 0)": {"ζ = 0": [0, 0, 0, 128, 134, 181, 201, 212, 246, 275, 305, 315, 317, 342, 383, 402, 406, 409, 453, 481, 484, 515, 556, 574, 609, 629, 668, 681, 732, 753], "ζ = 1/2": [68, 91, 179, 188, 237, 256, 256, 297, 333, 366, 371, 384, 409, 410, 422, 423, 446, 448, 470, 509, 515, 518, 556, 586, 601, 623, 630, 658, 662, 708], "ζ = 1": [55, 64, 129, 131, 147, 184, 194, 207, 234, 281, 312, 321, 322, 326, 351, 370, 399, 400, 440, 449, 494, 504, 532, 574, 607, 630, 688, 690, 733, 737]}, "(0, ζ, 0)": {"ζ = 0": [0, 0, 0, 128, 134, 181, 201, 212, 246, 275, 305, 315, 317, 380, 383, 402, 406, 409, 453, 460, 481, 487, 528, 574, 609, 614, 668, 681, 745, 753], "ζ = 1/2": [38, 48, 133, 137, 140, 170, 182, 203, 231, 262, 314, 323, 338, 346, 366, 373, 402, 428, 438, 450, 489, 496, 538, 566, 608, 623, 677, 684, 740, 746], "ζ = 1": [55, 64, 129, 131, 147, 184, 194, 207, 234, 281, 312, 321, 322, 326, 351, 370, 399, 400, 440, 449, 494, 504, 532, 574, 607, 630, 688, 690, 733, 737]}, "(0, 0, ζ)": {"ζ = 0": [0, 0, 0, 128, 181, 201, 206, 221, 246, 275, 305, 317, 342, 380, 383, 402, 406, 409, 447, 453, 487, 515, 556, 574, 581, 609, 629, 668, 753, 783], "ζ = 1/4*": [35, 42, 103, 112, 169, 186, 199, 228, 233, 287, 299, 326, 352, 376, 386, 393, 403, 414, 458, 458, 483, 505, 553, 561, 590, 602, 640, 664, 759, 780], "ζ = 1/2": [76, 76, 102, 102, 188, 188, 194, 194, 252, 252, 322, 322, 377, 377, 383, 383, 407, 407, 472, 472, 482, 482, 551, 551, 597, 597, 654, 654, 770, 770]}}, "density_of_states": {"bin_width_cm-1": 40, "percent_of_modes": [0, 2, 5, 3, 6, 6, 6, 5, 7, 8, 9, 7, 7, 6, 6, 5, 5, 4, 3, 0]}, "mean_frequency_cm-1": 406, "mean_frequency_by_element_cm-1": {"Mg": 270, "Ge": 286, "O": 492}, "debye_temperature_of_the_mean_frequency_K": 780, "widest_gap_cm-1": 0, "zero_point_energy_meV_per_atom": 75.6, "vibrational_free_energy_meV_per_atom": {"50 K": 76, "100 K": 75, "200 K": 68, "298 K": 56, "600 K": -17, "1000 K": -168}, "vibrational_entropy_J_per_K_mol_atoms": {"50 K": 0.7, "100 K": 2.9, "200 K": 9.2, "298 K": 15.5, "600 K": 30.0, "1000 K": 42.0}, "isochoric_heat_capacity_J_per_K_mol_atoms": {"50 K": 1.6, "100 K": 5.4, "200 K": 13.3, "298 K": 17.9, "600 K": 22.8, "1000 K": 24.1}, "isochoric_specific_heat_at_298_K_J_per_g_K": 0.619, "mean_on_site_force_constant_N_per_m": {"Mg": 133, "Ge": 439, "O": 249}, "rms_displacement_along_one_axis_at_298_K_Å": {"Mg": 0.109, "Ge": 0.057, "O": 0.067}, "rms_displacement_along_one_axis_at_0_K_Å": {"Mg": 0.06, "Ge": 0.033, "O": 0.05}, "rms_displacement_by_axis_at_298_K_Å": {"Mg": {"a": 0.074, "b": 0.074, "c": 0.157}, "Ge": {"a": 0.054, "b": 0.059, "c": 0.056}, "O": {"a": 0.067, "b": 0.065, "c": 0.068}}}, "measured": ["Measured on MgGeO3 (R-3): highest zone-centre phonon 719 cm⁻¹ (powder, 293 K, Raman spectroscopy).", "Measured on MgGeO3 (R-3): highest zone-centre phonon 722 cm⁻¹ (powder, Raman and infrared spectroscopy).", "Measured on MgGeO3 (phase not stated): standard entropy 70.5 J/(mol K), or 14.1 J/(K·mol of atoms) (298 K).", "Measured on MgGeO3 (phase not stated): standard entropy 14.1 J/(K·mol of atoms) (298 K).", "Measured on MgGeO3 (phase not stated): standard entropy 70.5 J/(mol K) (298 K)."], "structure": {"cell": {"a": 2.809, "b": 9.342, "c": 6.931}, "sites": [["Mg", "4c", 0, 0.26, 0.25], ["Ge", "4a", 0, 0, 0], ["O", "4c", 0, 0.9169, 0.25], ["O", "8f", 0, 0.3691, 0.5599]], "relaxed_in": "r²SCAN", "starting_structure": "a calculated one from the Materials Project"}, "ground_state": {"method": "r²SCAN", "program": "dft", "energy_above_hull_meV_per_atom": 140, "magnetic_order": "none"}, "notes_on_the_results": {"notes": ["The zone's boundary is listed only where a wave doubles the cell. The softest mode there has 49% of its kinetic energy on Ge, 27% on O and 23% on Mg, and moves the atoms mostly along a. Mg moves furthest.", "The spectrum has no gap wider than 6 cm⁻¹.", "The remaining notes are on the crystal's structure and ground state.", "The crystal lies 140 meV per atom above another structure of this formula, a measured one (COD 9000963) in space group C2/c."]}, "run_times": {"this_property": ["r²SCAN single point, 48 runs: from 10 s (10 atoms, 128 k-points) to 27 s (20 atoms, 64 k-points) on 4 vCPUs (AMD EPYC), summing to 16 min.", "r²SCAN single point, 50 runs (40 atoms, 32 k-points): 12 to 21 s each on 16 vCPUs (AMD EPYC), summing to 13 min.", "r²SCAN DFPT permittivity and Born charges with their ground state (10 atoms, 120 k-points, further k-points of its own for the field's response): 8 s on 16 vCPUs (AMD EPYC).", "phonopy, phonon spectrum and thermal properties from given force constants (10 atoms): 4 s on 4 vCPUs (AMD EPYC).", "phonopy, phonon density of states from given force constants (10 atoms): 3 s on 4 vCPUs (AMD EPYC).", "phonopy, phonon dispersion from given force constants (10 atoms): 2 s on 4 vCPUs (AMD EPYC).", "Together these used 4.5 vCPU-hours."]}}